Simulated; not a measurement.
{"formula": "MgC2", "space_group": "P4_2/mnm", "property": "Seebeck coefficient against doping and temperature", "of": {"carriers": "holes"}, "method": {"name": "Boltzmann equation at a constant relaxation time, on HSE06's bands with spin–orbit coupling", "program": "The DFT code and BoltzTraP2 26.3.1", "known_error": "In our only tests with gaps over 1 eV in r²SCAN, on three oxides and TiCoSb, whose gaps reach 2.2 eV, it fell short of all 14 measured coefficients, typically by a third. Our tests had bands that were fitted to HSE06's levels at fewer k-points."}, "notes": ["Each mass is that of one parabolic band with as many holes and the same conductivity or Seebeck coefficient.", "The values without an axis are for grains of all orientations side by side.", "While one sign of carrier conducts, the coefficient depends on how the relaxation time changes with energy, and not on its length. The second set of values has scattering in proportion to the density of states, which in doped crystals missed measurements by more, nearly always falling short, and sometimes had the wrong sign.", "Doping only moves the Fermi level in the static crystal's bands, which is crude at 10²¹ per cm³. Phonon drag and polarons are left out, and whether the crystal can be so doped or so heated isn't calculated.", "The remaining notes are on the crystal's structure and ground state.", "The gap in r²SCAN is typically 20 to 30% too narrow, by our tests."], "caution": "Some of these results are doubtful; see the notes after them.", "values": {"net_doping_per_cm3": [1e+18, 1e+19, 1e+20, 1e+21], "seebeck_coefficient_microvolt_per_K": {"300 K": [734, 536, 340, 158], "600 K": [824, 626, 428, 235], "900 K": [870, 671, 473, 277]}, "seebeck_coefficient_with_scattering_by_density_of_states_microvolt_per_K": {"300 K": [682, 484, 288, 113], "600 K": [770, 572, 375, 184], "900 K": [822, 624, 426, 232]}, "seebeck_coefficient_by_axis_microvolt_per_K": {"a": {"300 K": [736, 538, 341, 159], "600 K": [826, 628, 430, 237], "900 K": [874, 676, 478, 282]}, "c": {"300 K": [731, 533, 337, 157], "600 K": [820, 622, 424, 231], "900 K": [862, 663, 465, 268]}}, "conductivity_over_relaxation_time_1e18_per_ohm_m_s": {"300 K": [0.017, 0.17, 1.7, 16], "600 K": [0.015, 0.15, 1.5, 15], "900 K": [0.013, 0.13, 1.3, 13]}, "conductivity_over_relaxation_time_by_axis_1e18_per_ohm_m_s": {"a": {"300 K": [0.016, 0.16, 1.6, 15], "600 K": [0.014, 0.14, 1.4, 14], "900 K": [0.013, 0.13, 1.3, 13]}, "c": {"300 K": [0.019, 0.19, 1.9, 18], "600 K": [0.017, 0.17, 1.7, 16], "900 K": [0.015, 0.15, 1.5, 14]}}, "fermi_level_below_the_valence_band_top_eV": {"300 K": [-0.15, -0.09, -0.03, 0.04], "600 K": [-0.37, -0.25, -0.13, 0.0], "900 K": [-0.6, -0.43, -0.25, -0.06]}, "conductivity_mass_in_electron_masses": {"300 K": [1.7, 1.7, 1.7, 1.7], "600 K": [1.9, 1.9, 1.9, 1.9], "900 K": [2.1, 2.1, 2.1, 2.2]}, "seebeck_mass_in_electron_masses": {"300 K": [6.5, 6.5, 6.5, 6.6], "600 K": [6.5, 6.5, 6.5, 6.5], "900 K": [6.1, 6.1, 6.1, 6.1]}, "highest_power_factor_over_relaxation_time_1e10_W_per_m_K2_s": {"300 K": 41, "600 K": 81, "900 K": 100}, "doping_at_that_power_factor_per_cm3": {"300 K": 1e+21, "600 K": 1e+21, "900 K": 1e+21}, "seebeck_coefficient_at_that_power_factor_microvolt_per_K": {"300 K": 158, "600 K": 235, "900 K": 277}, "gap_of_these_bands_eV": 3.77}, "structure": {"cell": {"a": 3.936, "c": 4.935}, "sites": [["Mg", "2a", 0, 0, 0], ["C", "4f", 0.3882, 0.3882, 0]], "relaxed_in": "r²SCAN", "starting_structure": "a calculated one from the Materials Project"}, "ground_state": {"method": "r²SCAN", "program": "dft", "energy_above_hull_meV_per_atom": 310, "magnetic_order": "none"}, "notes_on_the_results": {"notes": ["HSE06's levels were calculated at every k-point. A rough fit to them, from r²SCAN's bands, served only to choose the first of those k-points.", "The bands have a gap of 3.77 eV, against a gap of 2.90 eV in r²SCAN with spin–orbit coupling.", "Within 0.3 eV of their top, the valence bands have maxima at A (one valley, shared by 2 bands), at a point near k = (0.22, 0.22, 0) (4 valleys), at a point near k = (0, 0, 0.33) (2 valleys, 0.15 eV lower) and at Γ (one valley, 0.22 eV lower). Here k is in the reciprocal axes of the conventional cell. Valleys with a barrier of under 15 meV between them count as one. Where two bands cross, the interpolation can make the crossing look like a valley.", "The sums count the calculated bands' states within 1.2 eV of the band edges, with BoltzTraP2's limit on the Fermi function's argument (fd._FD_XMAX) set to 60. For the second set, our script finds the mean squared velocity at each energy in bins of 0.005 meV, on up to eight randomly shifted k-meshes.", "BoltzTraP2 interpolated the bands from 235 k-points that symmetry leaves distinct, and misses further points near the edges by about 3 meV. As a check, the sums were repeated with those further points in the interpolation, with other random shifts. That changes the given tables of Seebeck coefficients and conductivities by 2% or less, with a coefficient's size taken as at least 86 μV/K and at most 500.", "The highest power factor is sought among the dopings of 10¹⁷ to 10²¹ per cm³ that give the coefficient the carriers' own sign, and leave the Fermi level within 0.5 eV of the gap. At 300, 600 and 900 K it is still rising at one of those limits."]}, "run_times": {"this_property": ["r²SCAN+SOC single point with band energies, 4 runs (6 atoms, 108 k-points): from 7 s (bands at 15 k-points) to 11 s (bands at 60 k-points) on 4 vCPUs (AMD EPYC), summing to 37 s.", "r²SCAN+SOC single point with band energies (6 atoms, 108 k-points, bands at 159 k-points): 11 s on 16 vCPUs (AMD EPYC).", "Gaussian-process model of a hybrid's correction to the bands, 4 runs: 1 to 2 s each on 4 vCPUs (Intel Xeon), summing to 6 s.", "HSE06+SOC single point with band energies, 4 runs (6 atoms, 64 k-points, light settings): from 25 s (bands at 20 k-points) to 5.5 min (bands at 291 k-points) on 16 vCPUs, summing to 6.8 min.", "BoltzTraP2, band interpolation and Boltzmann transport, 2 runs (6 atoms, 5 bands): 15 s (235 irreducible k-points) and 17 s (275 irreducible k-points) on 4 vCPUs (Intel Xeon).", "BoltzTraP2, band interpolation and search for valleys (6 atoms, 5 bands, 235 irreducible k-points): 4 s on 4 vCPUs (Intel Xeon).", "Together these used 2.0 vCPU-hours."]}}